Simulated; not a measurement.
{"formula": "K3Na3VCl8", "space_group": "R-3m", "property": "effective masses", "method": {"name": "r²SCAN+U+rVV10 without spin–orbit coupling or phonons, as the bare bands' conductivity masses, averaged over each edge's carriers at 300 K", "program": "The DFT code and BoltzTraP2 26.3.1"}, "notes": ["A carrier's mass is the harmonic mean over directions.", "The distance to the next band is the least at one k-point, among the states within 0.1 eV of the edge.", "A density-of-states mass is that of one band with both spins which would hold as many carriers.", "The moments are held in their order, which a real crystal may have lost at 300 K. Another order, even of nearly the same energy, can halve or double a heavy mass.", "These masses can depend strongly on the U, and with the same U two codes differed by a quarter in one of our tests. Real carriers in such a crystal may hop as small polarons, which are left out.", "Coordinates of k are in the reciprocal axes of the conventional cell.", "The remaining notes are on the crystal's structure and ground state.", "In our tests on five chlorides and bromides, the gap in r²SCAN with a U was up to 1.5 eV too narrow.", "r²SCAN+U+rVV10 can choose the wrong magnetic order, or give one to a crystal that really has none."], "caution": "Some of these results are doubtful; see the notes after them.", "values": {"electron_mass_mₑ": 1.8, "electron_masses_by_direction_mₑ": {"in the ab plane": 1.7, "along c": 1.8}, "electron_density_of_states_mass_mₑ": 2.1, "effective_density_of_conduction_states_at_300_K_per_cm3": 7.5e+19, "conduction_bottom_at": "zone-boundary point k = (0, 0.5, 1)", "distance_to_the_next_conduction_band_of_its_spin_eV": 0.24, "distance_to_the_conduction_bottom_of_the_other_spin_eV": 0.26, "hole_mass_mₑ": 33, "hole_masses_by_direction_mₑ": {"in the ab plane": 31, "along c": 36}, "hole_density_of_states_mass_mₑ": 18, "effective_density_of_valence_states_at_300_K_per_cm3": 1.9e+21, "valence_top_at": "zone-boundary point k = (0, 0.5, 1)", "distance_to_the_next_valence_band_of_its_spin_eV": 0.0, "distance_to_the_valence_top_of_the_other_spin_eV": 2.42}, "structure": {"cell": {"a": 8.043, "c": 21.172}, "sites": [["K", "9d", 0.5, 0, 0.5], ["Na", "9e", 0.5, 0, 0], ["V", "3a", 0, 0, 0], ["Cl", "6c", 0, 0, 0.2602], ["Cl", "18h", 0.1514, 0.8486, 0.0669]], "relaxed_in": "r²SCAN+U+rVV10 (U = 1 eV on V)", "starting_structure": "a calculated one from the Alexandria database"}, "ground_state": {"method": "r²SCAN+U+rVV10", "program": "dft", "energy_above_hull_meV_per_atom": 38, "magnetic_order": "ferromagnetic", "kind_of_order_is_decided_in_this_method": false}, "notes_on_the_results": {"notes": ["HSE06 puts the conduction bottom at Γ, so the electrons' masses may differ from these.", "The remaining notes are on the crystal's structure and ground state.", "The magnetic order is undecided, since the lowest states are too close to rank with confidence. The spins lie 8.0 Å or more apart and hardly couple, so they would be paramagnetic at all but the lowest temperatures.", "The gap depends on the order: in r²SCAN+U+rVV10 and on the same k-points, another state, with opposed spins and no net moment, has a gap that is 0.08 eV wider."], "on_the_method": {"known_error": "We have no test on magnets or on bands as narrow as its holes', whose masses depend strongly on the functional and the U, and whose real carriers often hop as small polarons."}}, "run_times": {"this_property": ["r²SCAN+U+rVV10 single point with band energies, 5 runs (15 atoms, 128 k-points, spin-polarised): from 17 s (bands at 19 k-points) to 89 s (bands at 320 k-points) on 16 vCPUs (Intel Xeon), summing to 3.8 min.", "BoltzTraP2, band interpolation and Boltzmann transport (15 atoms, 7 bands, 212 irreducible k-points): 4 s on 4 vCPUs (AMD EPYC).", "Together these used 60 vCPU-minutes."]}}